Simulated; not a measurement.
{"title": "The residual resistivity of Mo (bcc) with Ta on sites of Mo, 25.0 for each 100 of all its sites", "composition, at.%": {"Mo": 75.0, "Ta": 25.0}, "the perfect crystal": "Mo (bcc), Im-3m (229)", "series": ["The residual resistivity of Mo (bcc) with Ta on sites of Mo", "The residual resistivity of Mo (bcc) with defects, about 25 for each 100 of all the crystal's sites", "The residual resistivity of metals with Ta on sites of the host, about 25 for each 100 of all the crystal's sites"], "method": "The Kubo–Greenwood formula, summed by our own script on the levels and velocities of plane-wave PAW DFT in VASP 6.6.1, in r²SCAN, PBEsol and LDA, all on structures that PBEsol relaxed at 400 eV on 2×2×2 k-points. Each method has one self-consistent run on each cell, on 8 other inequivalent k-points, at 400 eV, with a Gaussian smearing of 0.1 eV and the PBE PAW datasets Mo and Ta. The runs have no spin, and no moments were tried. A periodic cell conducts perfectly by itself, so each one's conductivity, as a mean over directions, was summed with an added scattering rate η of 0.1 to 0.5 eV (a Lorentzian's half width), and fitted to 1/(ρ + aη) + cη. The result is the cells' mean ρ, and the extrapolation is our own. The atoms are at rest, so it leaves out phonons, as well as grain boundaries, surfaces, spin–orbit coupling and localisation beyond the cell.", "structures found by": "Three supercells of different shapes each had 200 Mo sites. In each, 50 random Mo atoms were replaced by Ta. Each cell was shaken and relaxed on the learned potential PET-MAD, and PBEsol then relaxed its atoms and its cell. The disorder is frozen in, and wasn't annealed. We didn't calculate whether the crystal would hold so much, or would hold it in this form, so a real film may instead have other defects, clusters or a second phase.", "our tests": "We compared about 680 of our results with about 3 defects for each 100 sites, in PBEsol, with the dilute limit by another method and program, which they needn't match exactly. In hosts with ample carriers, about 530 defects with no spin gave a median of 0.99 times that limit, with four fifths between 0.78 and 1.22 times, and all between 0.3 and 2.5. Another 70 weak scatterers, whose limit is under 5 µΩ·cm, gave 0.8 to 2.3 times, and 34 that were run with spin 0.2 to 1.9. In semimetals and other hosts with few carriers, 46 gave 0.1 to 3.3 times. That leaves out the cases that we call unresolved and ten whose guests lay in another place, and no larger amount was compared. The functionals share these errors, so their spread is no bound on them.", "lab check": "This method narrowly passed its lab check on crystals. r²SCAN (or PBEsol, for three with moments) was off by a factor of 1.32 on average, where our limit for passing is 1.35, against the measured residual resistivities of 21 crystals with 2 to 26% of vacancies or solutes. It gave 0.6 to 1.3 times the measured value, but 3.5 times for one nitride whose perfect crystal is unstable. It put in the right order all ten pairs that differ only in amount, and whose measured values differ by over 20%. None had interstitials or exchanged atoms, and none was of NiAl, TiN, Ru, Mo, Rh or Ir.", "doubts": ["Spin–orbit coupling, which these values lack, raised the resistivity of a lone defect of their sort by 25% in our other runs.", "Some of these results are doubtful; see the notes after them."], "results": {"r²SCAN": {"the residual resistivity, in µΩ·cm": 6.6, "the same from each cell alone, µΩ·cm": [6.3, 6.9, 6.7], "the same from η of 0.2 to 0.6 eV, µΩ·cm": 8.0, "the same for the perfect crystal, which should give zero, µΩ·cm": 0.1, "states at the Fermi level, per eV and atom": 0.44, "the perfect crystal's states there": 0.52}, "PBEsol": {"the residual resistivity, in µΩ·cm": 6.4, "the same from each cell alone, µΩ·cm": [6.1, 6.5, 6.5], "the same from η of 0.2 to 0.6 eV, µΩ·cm": 7.8, "the same for the perfect crystal, which should give zero, µΩ·cm": 0.1, "states at the Fermi level, per eV and atom": 0.47, "the perfect crystal's states there": 0.57}, "LDA": {"the residual resistivity, in µΩ·cm": 6.1, "the same from each cell alone, µΩ·cm": [6.0, 6.3, 6.0], "the same from η of 0.2 to 0.6 eV, µΩ·cm": 7.4, "the same for the perfect crystal, which should give zero, µΩ·cm": 0.1, "states at the Fermi level, per eV and atom": 0.47, "the perfect crystal's states there": 0.57}}, "the methods' range, as % of their mean": 8, "the resistivity over the number of defects for each 100 of all the sites, µΩ·cm": {"r²SCAN": 0.26, "PBEsol": 0.26, "LDA": 0.24}, "each element's rough share of the states at the Fermi level within the atoms' spheres, in r²SCAN, %": {"Mo": 74, "Ta": 26}, "the relaxed cells, in PBEsol": {"density, g/cm³": 12.4, "the perfect crystal's density, g/cm³": 10.5, "swelling over the perfect crystal with as many sites, % by volume (unsure by 0.5 points or more)": 3.2, "the largest principal strain of any cell against the perfect crystal, at equal volumes, % (unsure by up to 2 points)": 0.1, "rms move of the atoms from their sites, Å": 0.04, "shortest and typical distance from an atom of the first element to the nearest of the second, Å": {"Ta–Ta": [2.72, 2.77], "Ta–Mo": [2.66, 2.71], "Mo–Mo": [2.65, 2.69]}}, "the first cell": {"vectors, Å": [[-3.159, -6.314, -12.62], [3.153, -12.614, 6.304], [-14.202, -1.579, 4.73]], "atoms, Å": [["Mo", -9.49, -18.93, -3.16], ["Mo", -7.88, -17.36, -4.75], ["Mo", -6.32, -15.77, -6.33], ["Mo", -6.31, -18.92, -3.14], ["Mo", -4.73, -17.36, -4.74], ["Mo", -3.14, -15.78, -6.33], ["Mo", -1.61, -14.21, -7.91], ["Mo", -1.58, -17.35, -4.75], ["Mo", -14.23, -14.19, -4.73], ["Mo", -12.65, -12.61, -6.33], ["Mo", -14.22, -17.33, -1.56], ["Mo", -12.65, -15.79, -3.17], ["Mo", -9.48, -12.6, -6.35], ["Mo", -7.91, -11.07, -7.91], ["Mo", -6.31, -9.49, -9.45], ["Mo", -12.64, -18.92, -0.01], ["Mo", -11.07, -17.38, -1.57], ["Mo", -6.32, -12.61, -6.36], ["Mo", -4.76, -11.1, -7.91], ["Mo", -7.88, -17.38, -1.58], ["Mo", -6.32, -15.83, -3.17], ["Mo", -3.15, -12.62, -6.35], ["Mo", -1.6, -11.06, -7.9], ["Mo", -4.76, -17.37, -1.61], ["Mo", -3.14, -15.8, -3.18], ["Mo", -1.58, -14.23, -4.77], ["Mo", -0.01, -15.77, -3.17], ["Mo", -14.18, -7.9, -7.89], ["Mo", -14.2, -11.07, -4.76], ["Mo", -12.63, -9.48, -6.32], ["Mo", -12.64, -12.6, -3.17], ["Mo", -11.05, -11.04, -4.77], ["Mo", -9.47, -9.47, -6.3], ["Mo", -7.92, -7.9, -7.9], ["Mo", -6.32, -6.3, -9.47], ["Mo", -12.63, -15.78, 0.0], ["Mo", -11.09, -14.19, -1.57], ["Mo", -7.91, -11.03, -4.74], ["Mo", -4.74, -7.91, -7.91], ["Mo", -3.18, -6.29, -9.46], ["Mo", -11.1, -17.35, 1.55], ["Mo", -6.33, -12.59, -3.18], ["Mo", -4.74, -11.05, -4.76], ["Mo", -3.17, -9.49, -6.32], ["Mo", -7.88, -17.36, 1.55], ["Mo", -6.33, -15.8, 0.01], ["Mo", -1.57, -11.04, -4.76], ["Mo", -1.55, -14.19, -1.62], ["Mo", 0.02, -12.63, -3.19], ["Mo", -14.21, -7.87, -4.77], ["Mo", -12.64, -6.31, -6.31], ["Mo", -14.2, -11.08, -1.58], ["Mo", -11.03, -7.9, -4.76], ["Mo", -9.48, -6.31, -6.3], ["Mo", -12.6, -12.63, -0.01], ["Mo", -11.05, -11.04, -1.57], ["Mo", -9.46, -9.46, -3.17], ["Mo", -7.91, -7.9, -4.71], ["Mo", -4.74, -4.74, -7.94], ["Mo", -12.62, -15.76, 3.13], ["Mo", -11.07, -14.18, 1.57], ["Mo", -9.49, -12.61, 0.01], ["Mo", -7.9, -11.02, -1.57], ["Mo", -6.34, -9.45, -3.16], ["Mo", -7.9, -14.17, 1.57], ["Mo", -6.35, -12.61, 0.03], ["Mo", -3.14, -9.45, -3.16], ["Mo", -1.57, -7.9, -4.75], ["Mo", -6.31, -15.77, 3.13], ["Mo", -4.77, -14.19, 1.59], ["Mo", -1.56, -14.18, 1.6], ["Mo", 0.0, -12.63, -0.01], ["Mo", 1.57, -14.18, 1.57], ["Mo", -15.78, -6.31, -3.19], ["Mo", -14.21, -7.9, -1.57], ["Mo", -12.61, -9.48, -0.01], ["Mo", -9.44, -6.32, -3.19], ["Mo", -7.93, -4.76, -4.73], ["Mo", -12.6, -12.63, 3.15], ["Mo", -11.04, -11.07, 1.55], ["Mo", -9.43, -9.49, 0.0], ["Mo", -7.87, -7.89, -1.57], ["Mo", -6.32, -6.32, -3.11], ["Mo", -11.07, -14.19, 4.7], ["Mo", -9.47, -12.62, 3.14], ["Mo", -7.89, -11.05, 1.57], ["Mo", -6.33, -9.43, 0.0], ["Mo", -4.75, -7.87, -1.55], ["Mo", -1.55, -4.72, -4.71], ["Mo", -7.87, -14.17, 4.7], ["Mo", -6.34, -12.61, 3.16], ["Mo", -1.55, -7.85, -1.55], ["Mo", -3.16, -12.62, 3.16], ["Mo", -1.57, -11.02, 1.6], ["Mo", -0.01, -9.44, 0.01], ["Mo", -1.57, -14.17, 4.74], ["Mo", -0.01, -12.62, 3.15], ["Mo", -14.25, -4.73, -1.59], ["Mo", -14.21, -7.88, 1.6], ["Mo", -9.41, -6.31, 0.01], ["Mo", -7.86, -4.76, -1.56], ["Mo", -11.05, -11.04, 4.72], ["Mo", -7.86, -7.88, 1.57], ["Mo", -6.3, -6.32, 0.03], ["Mo", -4.71, -4.72, -1.52], ["Mo", -3.15, -3.14, -3.14], ["Mo", -7.85, -11.04, 4.72], ["Mo", -6.33, -9.45, 3.16], ["Mo", -4.74, -7.86, 1.6], ["Mo", -3.16, -6.29, 0.02], ["Mo", -1.56, -4.71, -1.55], ["Mo", -7.87, -14.19, 7.91], ["Mo", -6.33, -12.6, 6.3], ["Mo", -4.73, -11.02, 4.74], ["Mo", -3.17, -9.43, 3.17], ["Mo", -1.57, -7.86, 1.6], ["Mo", -0.02, -6.29, 0.03], ["Mo", -3.16, -12.59, 6.32], ["Mo", -0.02, -9.43, 3.15], ["Mo", 0.0, -12.61, 6.29], ["Mo", 1.56, -11.03, 4.74], ["Mo", -14.23, -4.74, 1.6], ["Mo", -12.63, -6.3, 3.17], ["Mo", -11.04, -4.74, 1.62], ["Mo", -12.64, -9.46, 6.32], ["Mo", -11.06, -7.84, 4.74], ["Mo", -9.45, -6.3, 3.17], ["Mo", -7.87, -4.75, 1.6], ["Mo", -6.29, -3.19, 0.0], ["Mo", -11.08, -11.02, 7.91], ["Mo", -7.86, -7.86, 4.71], ["Mo", -6.31, -6.31, 3.15], ["Mo", -4.73, -4.74, 1.59], ["Mo", -3.15, -3.18, -0.02], ["Mo", -1.6, -1.6, -1.57], ["Mo", -7.87, -11.03, 7.88], ["Mo", -6.32, -9.48, 6.29], ["Mo", -4.73, -7.88, 4.72], ["Mo", -3.17, -6.31, 3.14], ["Mo", -1.59, -4.75, 1.56], ["Mo", 0.01, -3.18, -0.02], ["Mo", -1.58, -7.9, 4.71], ["Mo", -0.02, -6.32, 3.15], ["Mo", -12.62, -3.17, 3.17], ["Mo", -12.62, -6.33, 6.3], ["Mo", -11.03, -4.73, 4.72], ["Mo", -9.48, -3.18, 3.16], ["Mo", -7.89, -4.73, 4.73], ["Mo", -6.3, -3.2, 3.17], ["Mo", -0.01, -18.91, -6.32], ["Ta", -11.07, -14.17, -4.76], ["Ta", -4.75, -7.88, -11.08], ["Ta", -9.49, -15.81, -3.14], ["Ta", -7.88, -14.19, -4.78], ["Ta", -3.17, -9.53, -9.46], ["Ta", -4.75, -14.22, -4.78], ["Ta", -15.77, -9.46, -6.33], ["Ta", -11.05, -7.9, -7.89], ["Ta", -14.22, -14.21, -1.6], ["Ta", -9.5, -12.56, -3.15], ["Ta", -6.34, -9.5, -6.32], ["Ta", -9.5, -15.79, 0.01], ["Ta", -7.86, -14.18, -1.57], ["Ta", -15.74, -9.48, -3.17], ["Ta", -4.78, -14.21, -1.62], ["Ta", -3.12, -12.63, -3.2], ["Ta", -3.16, -15.78, 0.0], ["Ta", 0.0, -15.75, -0.03], ["Ta", -12.63, -9.48, -3.19], ["Ta", -6.35, -6.34, -6.34], ["Ta", -4.74, -7.93, -4.69], ["Ta", -3.15, -6.29, -6.31], ["Ta", -9.49, -15.76, 3.12], ["Ta", -4.78, -11.02, -1.59], ["Ta", -3.13, -12.64, 0.02], ["Ta", -1.54, -11.03, -1.58], ["Ta", -14.18, -11.04, 1.53], ["Ta", -12.65, -6.32, -3.19], ["Ta", -10.98, -7.91, -1.57], ["Ta", -4.74, -4.75, -4.68], ["Ta", -3.12, -6.3, -3.1], ["Ta", -9.47, -15.77, 6.29], ["Ta", -4.78, -11.02, 1.62], ["Ta", -3.15, -9.4, 0.03], ["Ta", -4.73, -14.15, 4.75], ["Ta", 1.56, -11.02, 1.56], ["Ta", -12.66, -6.3, 0.01], ["Ta", -10.99, -4.76, -1.6], ["Ta", -12.61, -9.46, 3.19], ["Ta", -11.02, -7.88, 1.56], ["Ta", -6.31, -3.16, -3.14], ["Ta", -9.45, -9.48, 3.17], ["Ta", -11.09, -14.23, 7.91], ["Ta", -9.47, -12.6, 6.3], ["Ta", -1.58, -11.03, 4.74], ["Ta", -9.47, -3.17, 0.03], ["Ta", -9.49, -9.47, 6.28], ["Ta", -9.47, -12.61, 9.48], ["Ta", -7.86, -1.57, 1.6], ["Ta", -4.72, -1.58, 1.57]]}, "notes_on_the_results": {"doubts": ["In r²SCAN, PBEsol and LDA a higher range of η moves the value by over 20%."]}, "run_times": ["relaxations with the learned potential PET-MAD, and not DFT, 4 runs (200 atoms): 15 to 44 s each on 4 vCPUs (AMD EPYC, Intel Xeon).", "PBEsol relaxation, in VASP, 8 runs (200 atoms): 417 to 1,928 s each on 32 vCPUs (AMD EPYC, Intel Xeon).", "r²SCAN single point with optical matrix elements, in VASP, 6 runs (200 atoms): 2,181 to 6,544 s each on 32 vCPUs (AMD EPYC).", "PBEsol single point with optical matrix elements, in VASP, 6 runs (200 atoms): 1,168 to 2,654 s each on 32 vCPUs (AMD EPYC, Intel Xeon).", "LDA single point with optical matrix elements, in VASP, 6 runs (200 atoms): 1,130 to 2,728 s each on 32 vCPUs (AMD EPYC, Intel Xeon)."]}